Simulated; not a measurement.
{"formula": "C5H12O4", "space_group": "I-4", "property": "effective masses", "method": {"name": "r²SCAN+rVV10 without spin–orbit coupling or phonons, as the bare bands' conductivity masses, averaged over each edge's carriers at 300 K", "program": "The DFT code and BoltzTraP2 26.3.1"}, "notes": ["A carrier's mass is the harmonic mean over directions.", "The distance to the next band is the least at one k-point, among the states within 0.1 eV of the edge.", "Coordinates of k are in the reciprocal axes of the conventional cell.", "The remaining notes are on the crystal's structure and ground state.", "In a crystal of molecules, the gap in r²SCAN+rVV10 was typically 35 to 45% narrower than by G₀W₀ in our tests."], "caution": "Some of these results are doubtful; see the notes after them.", "structure": {"cell": {"a": 6.014, "c": 8.317}, "sites": [["C", "2a", 0, 0, 0], ["C", "8g", 0.1229, 0.165, 0.1081], ["H", "8g", 0.0028, 0.2537, 0.1831], ["H", "8g", 0.0757, 0.7638, 0.8115], ["H", "8g", 0.1072, 0.2287, 0.495], ["O", "8g", 0.1735, 0.742, 0.4829]], "relaxed_in": "r²SCAN+rVV10", "starting_structure": "a measured one from the Crystallography Open Database"}, "values": {"electron_mass_mₑ": 0.84, "electron_masses_by_direction_mₑ": {"in the ab plane": 0.62, "along c": 2.8}, "electron_density_of_states_mass_mₑ": 1.0, "effective_density_of_conduction_states_at_300_K_per_cm3": 2.5e+19, "conduction_bottom_at": "Γ", "distance_to_the_next_conduction_band_eV": 2.63, "hole_mass_mₑ": 4.3, "hole_masses_by_direction_mₑ": {"in the ab plane": 8.2, "along c": 2.2}, "hole_density_of_states_mass_mₑ": 10, "effective_density_of_valence_states_at_300_K_per_cm3": 8.3e+20, "valence_top_at": "near k = (0.1, 0.4, 0)", "distance_to_the_next_valence_band_eV": 0.0}, "ground_state": {"method": "r²SCAN+rVV10", "program": "dft", "energy_above_hull_meV_per_atom": 160, "magnetic_order": "none"}, "notes_on_the_results": {"on_the_method": {"known_error": "We have no test on crystals of molecules or on bands as narrow as its holes', whose masses depend strongly on the functional, and whose real carriers often hop as small polarons."}}, "run_times": {"this_property": ["r²SCAN+rVV10 single point with band energies, 5 runs (21 atoms, 4×4×4 k-mesh): from 7 s (bands at 52 k-points) to 12 s (bands at 320 k-points) on 16 vCPUs (AMD EPYC), summing to 45 s.", "r²SCAN+rVV10 single point with band energies (21 atoms, 4×4×4 k-mesh, bands at 1 k-point): 6 s on 4 vCPUs (AMD EPYC).", "BoltzTraP2, band interpolation and Boltzmann transport (21 atoms, 4 bands, 573 irreducible k-points): 6 s on 4 vCPUs (AMD EPYC).", "Together these used 13 vCPU-minutes."]}}